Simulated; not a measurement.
{"formula": "Na2MoO4", "space_group": "Fddd", "property": "orbital make-up of the electronic states", "method": {"name": "r²SCAN, with Löwdin's projections of the states", "program": "our DFT code", "known_error": "In our tests on 61 crystals, our DFT code and VASP agreed within 0.05 eV on a centre and 1 point on a share nine times in ten, but another choice of orbitals often changes a share by 10 to 60% of itself, and typically moves a centre by 0.1 eV, or by 0.3 for an early metal's d and 0.7 for a metal's p."}, "notes": ["Our DFT code projects the states on free atoms' orbitals, made orthogonal by Löwdin's method, and our own script averages over energy, so counts and shares are approximate.", "A shell's centre is the mean energy of the middle 80% of its filled states, over all its element's atoms, and its marks are the means around their 10% and 90% points. Its count includes its share of the bonds, so a formally empty shell has one too.", "What a shell has below the lowest energy that is counted, as in the 2s bands of N, O and F, is left out, so its count can be short.", "Energies are from the valence-band top, and states are counted down to −12 eV. A shell may have gaps between its marks, so its centre is a mean and needn't be a level. Weight in a distant band can pull a mark far out, and the centre too.", "The shares of the highest filled and the lowest empty state are means over any states that are degenerate with them. Those within 0.3 eV can differ, since a flatter band nearby can outweigh that state.", "The rest of the states lies in shells that aren't named, such as most elements' outer s, or in no orbital, as between the atoms. Most metals' empty p shells aren't projected on, so their neighbours' counts and shares take in part of that weight.", "The remaining notes are on the crystal's structure and ground state.", "A real form can lie above another if it is made at high pressure or temperature. DFT can also misrank two forms, as r²SCAN puts rutile above anatase, and hcp Co above bcc.", "In a wide-gap oxide of Ti, V, Nb, Ta, Mo or W, the gap in r²SCAN is typically 0 to 15% below the measured edge of absorption, by our tests."], "values": {"filled_shells": {"Mo 4d": {"electrons_per_atom": 3.5, "centre_eV": -3.24, "lower_mark_eV": -3.7, "upper_mark_eV": -2.9}, "O 2p": {"electrons_per_atom": 4.9, "centre_eV": -1.49, "lower_mark_eV": -3.4, "upper_mark_eV": -0.3}}, "shares_within_0.3_eV_of_the_valence_band_top_percent": {"O 2p": 98, "the rest": 2}, "shares_within_0.3_eV_of_the_conduction_band_bottom_percent": {"Mo 4d": 55, "O 2p": 32, "the rest": 13}, "shares_of_the_highest_filled_state_percent": {"O 2p": 99, "the rest": 1}, "shares_of_the_lowest_empty_state_percent": {"Mo 4d": 55, "O 2p": 27, "the rest": 18}}, "structure": {"origin_choice": 2, "cell": {"a": 6.388, "b": 10.332, "c": 12.662}, "sites": [["Na", "16f", 0.125, 0.444, 0.125], ["Mo", "8a", 0.125, 0.125, 0.125], ["O", "32h", 0.0322, 0.2708, 0.4524]], "relaxed_in": "r²SCAN", "starting_structure": "a calculated one from the Materials Project"}, "ground_state": {"method": "r²SCAN", "program": "our DFT code", "energy_above_hull_meV_per_atom": 37, "magnetic_order": "none"}, "notes_on_the_results": {"notes": ["The remaining notes are on the crystal's structure and ground state.", "The crystal lies 37 meV per atom above another structure of this formula, a measured one (COD 2240655) in space group Fd-3m."]}, "run_times": {"this_property": ["Our DFT code, r²SCAN single point with density of states (14 atoms, 5×5×5 k-mesh, 11×11×11 k-mesh for the density of states): 21 s on 16 vCPUs (AMD EPYC)."]}}